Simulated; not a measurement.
{"formula": "Na3Ag(NO3)4", "space_group": "R32", "property": "refractive index and optical absorption", "method": {"name": "r²SCAN by independent particles, moved to HSE06's gap, without excitons, local fields, phonons or spin–orbit coupling", "program": "dft", "known_error": "In our tests on 54 crystals with direct gaps over 1.2 eV, it missed the refractive index measured below the gap by 3% on average, while Abbe numbers were about a quarter too high, and absorption near the edge was often only half the measured."}, "notes": ["Local fields, which are strong in a molecule or a molecular ion, would lower the index most along its bonds, and can halve the birefringence.", "Coordinates of k are in the reciprocal axes of the conventional cell.", "The remaining notes are on the crystal's structure and ground state.", "r²SCAN puts Cu's and Ag's filled d levels too high, so such a compound's gap is typically 0.8 to 1.5 eV too narrow, and can close."], "caution": "Some of these results are doubtful; see the notes after them.", "structure": {"cell": {"a": 10.232, "c": 8.38}, "sites": [["Na", "9d", 0.5214, 0, 0], ["Ag", "3a", 0, 0, 0], ["N", "3b", 0, 0, 0.5], ["N", "9e", 0.478, 0, 0.5], ["O", "9e", 0.5997, 0, 0.5], ["O", "9e", 0.8778, 0, 0.5], ["O", "18f", 0.0219, 0.2109, 0.8272]], "relaxed_in": "r²SCAN", "starting_structure": "a calculated one from the Alexandria database"}, "values": {"refractive_index_at_long_wavelengths": 1.62, "electronic_permittivity": 2.61, "refractive_index_at_589_nm": 1.64, "refractive_index_at_589_nm_by_polarisation": {"across c": 1.75, "along c": 1.41}, "birefringence_at_long_wavelengths": 0.314, "birefringence_at_589_nm": 0.339, "abbe_number": 33, "onset_of_direct_absorption_at_1_per_μm_eV": 4.85, "onset_above_band_gap_eV": 0.61, "onset_of_direct_absorption_at_10_per_μm_eV": 5.14, "direct_absorption_at_589_nm_per_μm": 0, "efficiency_of_an_ideal_solar_cell_0.5_μm_thick_by_direct_absorption_percent": 0.0}, "ground_state": {"method": "r²SCAN", "program": "dft", "energy_above_hull_meV_per_atom": 9, "magnetic_order": "none"}, "notes_on_the_results": {"notes": ["Every transition is moved up by 1.44 eV, which makes the least direct gap 4.25 eV, as in HSE06. That is also its band gap, to within 0.02 eV.", "The transition across r²SCAN's least direct gap, at a point near k = (0, 1, 0.38), is forbidden or nearly so: its Kane energy 2|p|²/m is under 0.01 eV. The first transition at that point whose mean Kane energy is 1 eV or more lies 1.88 eV higher.", "Direct absorption that is under 1 per μm, but can still matter in a thick piece, begins at the least direct gap of 4.25 eV.", "Some polarisation reaches 1 per μm at 4.79 eV, and at 4.98 eV all of them do, a spread of 0.20 eV. By axis, it is first reached at 4.79 eV across c and 4.98 eV along c.", "Up to 11 eV, the mean ε₂, smoothed by 0.1 eV, has peaks of 1.2 at 5.4 eV, 3.9 at 7.3 eV and 0.84 at 9.6 eV.", "Spin–orbit coupling, which is left out, narrows the band gap by 0.07 eV, and may move the onsets by as much.", "The onsets share the error of HSE06's gap. In our tests on crystals other than halides to which it gave 4 to 6 eV, HSE06 missed 14 measured band gaps by 0.4 eV on average, nearly always too narrow, and 28 edges of absorption by as much, either way."]}, "run_times": {"this_property": ["HSE06 single point with band energies (20 atoms, 54 k-points, bands at 4 k-points): 45 s on 16 vCPUs (Intel Xeon).", "r²SCAN single point with independent-particle optics (20 atoms, 80 k-points, 126 bands, k·p interpolation between the k-points): 32 s on 4 vCPUs (AMD EPYC).", "r²SCAN single point with independent-particle optics (20 atoms, 80 k-points, 1 k-point for the optics, 31 empty bands): 14 s on 4 vCPUs (AMD EPYC).", "Together these used 15 vCPU-minutes."]}}